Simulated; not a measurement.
{"formula": "Sm2Ti2O7", "space_group": "Fd-3m", "property": "large polarons", "method": {"name": "r²SCAN, by Fröhlich's model and Feynman's solution of it, from the band masses, the Born charges and the vibrations at Γ", "program": "our DFT code", "known_error": "In our tests on six simple semiconductors and halides, the electrons' coupling lay within 20% of the value that follows from measurements in five (listed by Devreese, arXiv:cond-mat/0004497) and was half of it in CuCl (whose measured phonon we took from memory), and holes, edges of d or f bands and compounds of Pb, Bi or Po weren't tested; none of those tests used our PAW files with 4f in the core."}, "notes": ["With 4f held in the core, the band edges are those of the other electrons, and the real crystal may have a 4f level between them.", "Masses are in electron masses, at the polar phonons' energy from each band edge, and α is the Fröhlich coupling. The model leaves out short-range forces, which can trap a carrier whatever its α.", "The remaining notes are on the crystal's structure and ground state.", "A real form can lie above another if it is made at high pressure or temperature. DFT can also misrank two forms, as r²SCAN puts rutile above anatase, and hcp Co above bcc.", "Sm is calculated as trivalent, with its 4f electrons held in the core, so their moment and levels are left out. Its PAW file is pslibrary's, regenerated with an added f projector that was set by agreement with VASP.", "Sm's empty 4f level may really lie below the conduction band, and narrow the gap.", "The gap in r²SCAN is usually too narrow, unless a real 4f level lies inside it."], "caution": "Some of these results are doubtful; see the notes after them.", "values": {"electron_frohlich_coupling": null, "electron_polaron_binding_meV": null, "electron_polaron_mass_m_e": null, "hole_frohlich_coupling": null, "hole_polaron_binding_meV": null, "hole_polaron_mass_m_e": null, "mean_longitudinal_polar_phonon_meV": null}, "structure": {"origin_choice": 2, "cell": {"a": 10.231}, "sites": [["Sm", "16c", 0, 0, 0], ["Ti", "16d", 0.5, 0.5, 0.5], ["O", "8a", 0.125, 0.125, 0.125], ["O", "48f", 0.4235, 0.125, 0.125]], "relaxed_in": "r²SCAN", "starting_structure": "a calculated one from the Materials Project"}, "ground_state": {"method": "r²SCAN", "program": "our DFT code", "energy_above_hull_meV_per_atom": 28, "magnetic_order_without_4f_moments": "none"}, "notes_on_the_results": {"notes": ["A vibration at Γ is imaginary, at 35i cm⁻¹, so the crystal would distort. That vibration's kinetic energy is 87% Ti and 13% Sm.", "ε∞ is 5.50. What follows is for the undistorted crystal, and leaves out any vibration that stays imaginary with the long wave's own field. By the others, 1/ε∞ − 1/ε₀, as a mean over directions, is 0.182. The longitudinal polar modes that screen most lie between 54 and 87 meV. Of all this, only ε∞ counts as a value.", "Electrons, at Γ: the conductivity mass is 1.1, and α uses ⟨√m⟩² = 1.1, over 2 bands. Summed over the polar modes, α is 2.58, and with a mean phonon of 75 meV the length √(ħ/2mω) is 6.9 Å. The polaron is bound by 201 meV, and its mass is 1.8. The bands' mixing, which is left out, would make the polaron heavier. None of these numbers for the electrons counts as a value, since the crystal would distort.", "Holes, at X: the conductivity mass is 1.4, and α uses ⟨√m⟩² = 1.4, over 2 bands. Summed over the polar modes, α is 2.98, and with a mean phonon of 75 meV the length √(ħ/2mω) is 6.0 Å. The polaron is bound by 234 meV, and its mass is 2.7. The bands' mixing, which is left out, would make the polaron heavier. By direction and band, the masses run from about 0.74 to 2.8 or more, so one mass stands for them only roughly. None of these numbers for the holes counts as a value, since the crystal would distort, and since in r²SCAN another valley at Γ, or a flat stretch of the band, lies within 0.05 eV of their edge, and the model leaves that out.", "The remaining notes are on the crystal's structure and ground state.", "The crystal lies 28 meV per atom above another structure of this formula, one built by analogy with a form of Tm₂Ti₂O₇, in space group P2_1."]}, "run_times": {"this_property": ["Our DFT code, r²SCAN DFPT Γ-point phonons, permittivity and Born charges with their ground state (22 atoms, 4×4×4 k-mesh, 4×4×4 k-mesh for the field's response in a reduced basis): 3.3 min on 16 vCPUs (AMD EPYC).", "Our DFT code, r²SCAN single point with band energies, 2 runs (22 atoms, 4×4×4 k-mesh): 9 s (bands at 56 k-points) and 10 s (bands at 49 k-points) on 16 vCPUs (Intel Xeon).", "Our DFT code, r²SCAN single point with band energies, 2 runs (22 atoms, 4×4×4 k-mesh, bands at 2 k-points): 8 to 10 s each on 4 vCPUs (Intel Xeon).", "Together these used 59 vCPU-minutes."]}}